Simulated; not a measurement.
{"formula": "Na2ScPaSe4", "space_group": "P2/m", "property": "Bader charges", "method": {"name": "r²SCAN, with Bader's analysis of the density", "program": "our DFT code", "known_error": "In our tests on over 100 crystals, our DFT code's and VASP's mean charges of an element differed by 0.01 e in the median, and by about 0.3 e at most, in perchlorates, where our DFT code's match a calculation with all the electrons."}, "notes": ["A Bader charge is not an oxidation state: in a salt it's usually smaller, and in an alloy it also counts how the atoms share the space.", "Our own script averages the atoms' charges, and gives any maximum of the density on a bond between two like atoms of a non-metal or metalloid to those atoms.", "Electrons between the atoms, as in an electride, count as an atom's unless the density has a maximum there.", "The values leave out spin–orbit coupling.", "The remaining notes are on the crystal's structure and ground state.", "Few compounds of Pa have been made, so a missing competing phase is likelier than usual.", "A partly filled 5f shell has several states in r²SCAN, and a calculation can end in one that is up to 0.1 eV per atom above the lowest, with another gap and another ranking of the magnetic orders.", "r²SCAN puts the filled 5f levels of protactinium too high and the empty ones too low, which can close a gap.", "r²SCAN can give a metal moments that are too large, or that the real one lacks, and can choose the wrong order."], "caution": "The crystal's structure or ground state is in some doubt; see the notes after the results.", "structure": {"cell": {"a": 7.022, "b": 3.991, "c": 7.383, "beta": 107.86}, "sites": [["Na", "1a", 0, 0, 0], ["Na", "1e", 0.5, 0.5, 0], ["Sc", "1f", 0, 0.5, 0.5], ["Pa", "1g", 0.5, 0, 0.5], ["Se", "2m", 0.2305, 0, 0.7243], ["Se", "2n", 0.2409, 0.5, 0.2633]], "relaxed_in": "r²SCAN", "starting_structure": "a calculated one from the Alexandria database"}, "values": {"mean_charges_e": {"Na": 0.86, "Sc": 1.74, "Pa": 1.93, "Se": -1.35}, "mean_basin_volumes_Å3": {"Na": 9.5, "Sc": 11.6, "Pa": 21.9, "Se": 36.1}}, "ground_state": {"method": "r²SCAN", "program": "our DFT code", "energy_above_hull_meV_per_atom": 31, "magnetic_order": "antiferromagnetic"}, "notes_on_the_results": {"notes": ["The remaining notes are on the crystal's structure and ground state.", "The ground state's moments on protactinium are the spins alone, without the orbital moments that spin–orbit coupling brings. The real moments on protactinium, and their order, may be quite different, or they may vanish.", "Spin–orbit coupling takes the ground state's density of states at the Fermi level from 0.37 to 0.44 per eV per atom."]}, "run_times": {"this_property": ["Our DFT code, r²SCAN single point with Bader charges (16 atoms, 240 k-points, spin-polarised): 1.9 min on 16 vCPUs (Intel Xeon)."]}}